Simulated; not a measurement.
{"reaction": "Sr(NMe2)2 → Sr(NMe2) + NMe2", "what": "Loss of NMe2 from bis(dimethylamido)strontium as a radical, in the gas", "ligands": {"NMe2": "dimethylamido"}, "about": "Each species is calculated as one uncharged molecule in vacuum, in its lowest form found, whatever its form in a real solid, liquid or vapour. Molecules are chosen to fill series, and some have never been made.", "series": ["Loss of NMe2 from M(NMe2)2 as a radical, in the gas", "Loss of X from SrX2 as a radical, in the gas"], "method": {"program": "The DFT code, in Gaussian basis sets, with all electrons and scalar relativity (X2C).", "structures": "Shapes, conformers and spins were searched with the learned potential OrbMol-v2. The lowest few of each spin were then relaxed in PBE0-D3(BJ), which also gave the harmonic vibrations. That used x2c-TZVPPall on C and H, and the energies' basis on other atoms.", "energies": "Single points on those structures, each with a search for lower electronic states, in x2c-TZVPPall (quadruple zeta from K on) with added diffuse functions, and with no counterpoise correction. Open shells are unrestricted, and so is a singlet where that lowers it. Each species has the spin that is lowest in ωB97M-V, which is the main method. ωB97M(2) is a double hybrid.", "CCSD(T)": "On restricted Hartree–Fock orbitals, in x2c-TZVPPall, plus MP2's change on going to x2c-QZVPPall with added diffuse functions. Hf to Hg instead have cc-pwCVTZ-PP and cc-pwCVQZ-PP, with core potentials. The valence is correlated, with any shells just under it, and the rest is frozen. It isn't extrapolated to a complete basis.", "thermal_terms": "An ideal gas at 1 bar, of rigid rotors with PBE0-D3(BJ)'s unscaled harmonic vibrations. The entropy of modes under about 100 cm⁻¹ is damped by Grimme's formula. Only one conformer counts, so entropies and free energies of floppy molecules are rough. All the methods share these terms, and the spin–orbit shift.", "charges_and_bond_orders": "Intrinsic charges and spin populations come from the DFT code's own form of intrinsic atomic orbitals, and bond orders are Wiberg–Mayer indices in similar orbitals.", "spin_orbit_coupling": "Its shift is that of self-consistent two-component PBE0, in a triple-zeta basis with spin–orbit core potentials on heavy atoms. A light degenerate radical has its first-order lowering instead, and a free F, Cl or Br atom has its hydride's shift plus that lowering (an atom's from the DFT code's built-in PBE atom)."}, "check_against_measurements": "This reaction counts as unchecked, as the check had too few cases like it. On 36 measured main-group bond enthalpies (nearly all to H, halogens or alkyls, and none of them to Ga or In), ωB97M-V is off by a mean of 10 kJ/mol (3.1%), and passes the marks that were set beforehand.", "check_of_the_search": "Of 139 random reactions that were searched again, with 2.5 times the effort and other random starts, 0 of 263 species and 2 of 32 saddles came out over 4 kJ/mol lower. The largest fall in a barrier was 41 kJ/mol (13%). The reaction enthalpies moved by a mean of 0.1 kJ/mol (0.04%). That leaves out 1 whose repeat hadn't ended.", "products_less_reactants": {"enthalpy_at_298_K_kJ_per_mol": {"ωB97M-V": 251.3, "PBE0-D3(BJ)": 233.4, "r²SCAN-D4": 228.9, "ωB97M(2)": 240.4, "CCSD(T)": 251.2}, "agreement": "The 5 values agree on its sign. They span 22 kJ/mol, or 9% of ωB97M-V's.", "its_parts_kJ_per_mol": {"ωB97M-V electronic energy": 256.2, "spin–orbit shift": 0.0, "PBE0-D3(BJ) zero-point energy": -5.1, "heating to 298 K": 0.1}, "PBE0-D3(BJ)_entropy_at_298_K_J_per_mol_K": 172, "ωB97M-V_Gibbs_energy_at_1_bar_kJ_per_mol": {"298 K": 200, "500 K": 163, "700 K": 127}, "D3(BJ)_dispersion's_part_of_PBE0's_value_kJ_per_mol": 7.8}, "the_broken_bond_in_PBE0-D3(BJ)": {"ligand": "NMe2", "distances_Å": {"Sr–N": 2.279}, "bond_order": 0.34, "relaxed_force_constant_N_per_m": 159, "ligand's_intrinsic_charge_e": -0.94, "ligand's_Bader_charge_e": -0.78, "electronic_energy_to_part_the_unrelaxed_fragments_kJ_per_mol": 241, "their_relaxation_afterwards_kJ_per_mol": {"the rest": -1, "the ligand": -4}}, "ceilings_on_the_rate": {"method": "A rough ceiling, as no path was searched: the equilibrium constant, times the rate at which the two products would rejoin if every collision of hard spheres 5 Å across did so, and at most kT/h. A barrier to rejoining, a change of spin or the need to line up makes the real rate lower, perhaps by powers of ten. It's the forward rate alone, in the high-pressure limit, so a small molecule at a reactor's pressure can be far slower, and a surface far faster. The rates aren't checked against measurements, and an error of 10 kJ/mol changes one 8-fold at 300 °C. The methods share their entropies, whose error can be tenfold too, and isn't in the spread.", "200 °C": {"log10_of_the_rate_per_s": {"ωB97M-V": -8.8, "PBE0-D3(BJ)": -6.8, "r²SCAN-D4": -6.3, "ωB97M(2)": -7.5, "CCSD(T)": -8.7}, "spread_across_methods_in_powers_of_ten": 2.5, "in_ωB97M-V": {"set_by": "the products' parting", "ΔH_kJ_per_mol": 249, "log10_of_the_prefactor_of_exp(−ΔH/RT)_per_s": 18.8}}, "300 °C": {"log10_of_the_rate_per_s": {"ωB97M-V": -3.9, "PBE0-D3(BJ)": -2.3, "r²SCAN-D4": -1.9, "ωB97M(2)": -2.9, "CCSD(T)": -3.9}, "spread_across_methods_in_powers_of_ten": 2.0, "in_ωB97M-V": {"set_by": "the products' parting", "ΔH_kJ_per_mol": 248, "log10_of_the_prefactor_of_exp(−ΔH/RT)_per_s": 18.7}}, "400 °C": {"log10_of_the_rate_per_s": {"ωB97M-V": -0.5, "PBE0-D3(BJ)": 0.9, "r²SCAN-D4": 1.2, "ωB97M(2)": 0.3, "CCSD(T)": -0.5}, "spread_across_methods_in_powers_of_ten": 1.7, "in_ωB97M-V": {"set_by": "the products' parting", "ΔH_kJ_per_mol": 247, "log10_of_the_prefactor_of_exp(−ΔH/RT)_per_s": 18.6}}}, "species": [{"species": "Sr(NMe2)2", "name": "bis(dimethylamido)strontium", "formula": "C4H12N2Sr", "spin": "singlet", "starts_relaxed": {"by the learned potential": 32, "by DFT, until clearly higher": 3}, "in_PBE0-D3(BJ)": {"bonds_to_the_centre": [{"ligand": "NMe2", "count": 2, "distances_Å": {"Sr–N": 2.278}, "bond_order": 0.34, "relaxed_force_constant_N_per_m": 160, "ligand's_intrinsic_charge_e": -0.94}], "angles_degrees": {"N–Sr–N": [128]}, "centre's_charge_e": {"intrinsic": 1.88, "Bader": 1.56}, "dipole_moment_D": 4.96, "highest_filled_level_eV": -4.64, "orbital_gap_eV": 3.2, "zero_point_energy_kJ_per_mol": 415.9, "entropy_at_298_K_J_per_mol_K": 439, "strongest_harmonic_infrared_bands_[cm⁻¹,km/mol]": [[967, 252], [1217, 144], [2880, 388], [2901, 667], [2921, 482]], "atoms_Å": "Sr 0.000 0.000 0.000; C 2.488 0.674 -2.351; N 1.610 0.997 -1.266; C 1.805 2.355 -0.854; H 3.556 0.785 -2.089; H 2.344 -0.363 -2.671; H 2.326 1.311 -3.241; H 1.135 2.625 -0.015; H 1.598 3.098 -1.649; H 2.830 2.571 -0.496; C -0.543 -3.318 -0.928; N -0.773 -2.139 -0.148; C -1.792 -2.378 0.830; H -1.444 -3.657 -1.473; H -0.215 -4.181 -0.319; H 0.236 -3.142 -1.677; H -1.541 -3.180 1.550; H -1.985 -1.477 1.444; H -2.772 -2.656 0.396"}}, {"species": "Sr(NMe2)", "name": "(dimethylamido)strontium", "formula": "C2H6NSr", "spin": "doublet", "⟨S²⟩_in_ωB97M-V": 0.75, "starts_relaxed": {"by the learned potential": 16, "by DFT, until clearly higher": 1}, "in_PBE0-D3(BJ)": {"bonds_to_the_centre": [{"ligand": "NMe2", "count": 1, "distances_Å": {"Sr–N": 2.238}, "bond_order": 0.36, "relaxed_force_constant_N_per_m": 169, "ligand's_intrinsic_charge_e": -0.97}], "centre's_charge_e": {"intrinsic": 0.97, "Bader": 0.78}, "centre's_intrinsic_spin_population": 0.96, "dipole_moment_D": 1.89, "highest_filled_level_eV": -3.69, "orbital_gap_eV": 1.97, "zero_point_energy_kJ_per_mol": 208.1, "entropy_at_298_K_J_per_mol_K": 332, "strongest_harmonic_infrared_bands_[cm⁻¹,km/mol]": [[969, 111], [2907, 86], [2919, 226], [2930, 119], [2968, 119]], "atoms_Å": "Sr 0.000 0.000 0.000; C 0.948 -0.177 -3.245; N 0.382 0.539 -2.139; C -0.003 1.865 -2.529; H 1.850 0.310 -3.655; H 0.245 -0.285 -4.090; H 1.243 -1.191 -2.947; H 0.843 2.476 -2.892; H -0.440 2.420 -1.681; H -0.765 1.880 -3.329"}}, {"species": "NMe2", "name": "dimethylaminyl radical", "formula": "C2H6N", "smiles": "C[N]C", "spin": "doublet", "⟨S²⟩_in_ωB97M-V": 0.754}], "run_times": ["search over shapes, conformers and spins, with the learned potential OrbMol-v2, 3 runs (9 to 19 atoms): 11 to 120 s each on 4 vCPUs (AMD EPYC).", "PBE0-D3(BJ) relaxations and vibrations, in the DFT code (19 atoms): 288 s on 8 vCPUs (AMD EPYC).", "single points in four functionals, with PBE0's charges and bond orders, in the DFT code (19 atoms): 175 s on 8 vCPUs (AMD EPYC).", "PBE0-D3(BJ) relaxations and vibrations, in the DFT code, 2 runs (9 to 10 atoms): 16 to 186 s each on 4 vCPUs (AMD EPYC).", "single points in four functionals, with PBE0's charges and bond orders, in the DFT code, 2 runs (9 to 10 atoms): 31 to 226 s each on 4 vCPUs (AMD EPYC).", "PBE0 single points without and with spin–orbit coupling, in the DFT code (19 atoms): 14 s on 8 vCPUs (AMD EPYC).", "CCSD(T) in a triple-zeta basis, and MP2 in a quadruple-zeta one, in the DFT code, 2 runs (10 to 19 atoms): 252 to 544 s each on 16 vCPUs (AMD EPYC).", "PBE0 single points without and with spin–orbit coupling, in the DFT code, 2 runs (9 to 10 atoms): 23 to 45 s each on 4 vCPUs (AMD EPYC).", "CCSD(T) in a triple-zeta basis, and MP2 in a quadruple-zeta one, in the DFT code (9 atoms): 28 s on 8 vCPUs (AMD EPYC).", "PBE0-D3(BJ) single points of the two unrelaxed fragments, in the DFT code (10 atoms): 20 s on 4 vCPUs (AMD EPYC)."]}